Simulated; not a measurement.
{"formula": "CaB6", "space_group": "Pm-3m", "property": "the elastic constants, and the bulk, shear and Young's moduli, in a hybrid", "method": {"name": "small strains in a hybrid, starting from the crystal as relaxed in PBE0", "program": "dft", "run_in": "PBE0", "as_run": ["The DFT code strained the relaxed crystal in PBE0. Its stresses are corrected for a coarse k-mesh by runs of r²SCAN. r²SCAN has next to no gap there, so that correction is rough. With unscreened exchange a metal's shear constants may be further off."], "in_general": "The crystal is strained slightly along each independent direction, in the hybrid that relaxed it and its own magnetic order. Each cell's atoms are relaxed on a coarse k-mesh, and r²SCAN's change of stress on a fine one corrects for that, except in a magnetic or correlated insulator, or where a strain nearly closes r²SCAN's gap. The moduli are Hill's means at 0 K. The DFT code relaxes the crystal and each strained cell's atoms, and gives the stresses. Our own scripts combine them and fit the constants.", "caveats": ["Those differ slightly, which adds to the error of any difference between the runs, and can by itself fail a check."]}, "caution": "Some of these results are doubtful; see the notes after them.", "values": {"bulk_modulus_in_GPa": 156, "shear_modulus_in_GPa": 92, "Young's_modulus_in_GPa": 230}, "structure": {"cell": {"a": 4.134}, "sites": [["Ca", "1a", 0, 0, 0], ["B", "6f", 0.2026, 0.5, 0.5]], "relaxed_in": "PBE0", "starting_structure": "a measured one from the Crystallography Open Database"}, "notes_on_the_results": {"notes": ["The DFT code strained the relaxed crystal in PBE0. Its stresses are corrected for a coarse k-mesh by runs of r²SCAN. r²SCAN has next to no gap there, so that correction is rough. With unscreened exchange a metal's shear constants may be further off.", "Elastic constants in GPa (atoms relaxed under strains of about 2%): C₁₁ = 460, C₁₂ = 4.7, C₄₄ = 44.4.", "A polycrystal, by Hill's mean: bulk modulus 156 GPa, shear modulus 91.6 GPa, Young's modulus 230 GPa, Poisson's ratio 0.25. The crystal is so anisotropic that the mean is only a rough guide, since Reuss's and Voigt's bounds put the shear modulus between 65.5 and 118 GPa.", "With 500 k-points on the coarse mesh in place of 256, the bulk and shear moduli are 156 and 91.7 GPa, and single strains' stiffnesses move by up to 1%.", "Held at the hybrid's lattice and not its own, and with its atoms relaxed, r²SCAN gives a bulk modulus of 156 GPa and a shear modulus of 92.6 GPa."], "on_the_method": {"caveats": ["With 500 k-points on the coarse mesh in place of 256, the bulk and shear moduli are 156 and 91.7 GPa, and single strains' stiffnesses move by up to 1%."]}}, "run_times": {"this_calculation": ["r²SCAN relaxation in a fixed cell for the elastic constants, 3 runs (7 atoms, 16×16×16 k-mesh): from 4 s (3 steps) to 28 s (4 steps) on 16 vCPUs (AMD EPYC), summing to 47 s.", "PBE0 relaxation in a fixed cell for the elastic constants, 2 runs (7 atoms, 256 k-points, 3 steps): 9 to 13 s each on 16 vCPUs (AMD EPYC).", "r²SCAN single point for the elastic constants, 4 runs (7 atoms): from 5 s (256 k-points) to 8 s (500 k-points) on 4 vCPUs (Intel Xeon), summing to 26 s.", "r²SCAN single point for the elastic constants, 2 runs (7 atoms, 16×16×16 k-mesh): 4 to 6 s each on 16 vCPUs (AMD EPYC).", "PBE0 single point for the elastic constants, 2 runs (7 atoms, 500 k-points): 12 to 20 s each on 16 vCPUs (AMD EPYC).", "Together these used 31 vCPU-minutes."]}}